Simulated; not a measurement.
{"formula": "MgTaIr2", "space_group": "I4/mmm", "property": "surface energy and work function", "of": {"face": "(1 1 2)", "termination": "MgTaIr2, with MgTaIr2 at 2.26 Å beneath it as cut"}, "method": {"name": "r²SCAN on a slab", "program": "dft", "known_error": "In our r²SCAN tests, work functions were 0.2 eV too low on average and up to 0.7 (37 faces of 16 crystals), and five elements' mean surface energies within 21% of measurement; compounds' are untested."}, "notes": ["The surface stress is rough: in our test on one face of a metal, it went from 0.8 to 1.9 N/m with the mesh and the thickness.", "The cut breaks 14.7 Mg–Ir (2.73 Å), 14.7 Ta–Ir (2.73 Å), 7.3 Ir–Ir (2.98 Å) and 7.3 Mg–Ta (2.98 Å) bonds per nm², for the two new faces together.", "The slab is bare and stoichiometric. A learned potential (PET-OMat) chose its cut and starting positions, from which r²SCAN relaxed it. A reconstruction may have been missed, and no other thickness was tried.", "The values leave out spin–orbit coupling."], "values": {"surface_energy_J_per_m2": 1.99, "work_function_eV": 4.42, "tensile_surface_stress_averaged_over_directions_N_per_m": 2.9, "outer_atoms_move_out_from_slab_middle_A": {"Ir": -0.14, "Ta": -0.15, "Mg": 0.46}}, "structure": {"cell": {"a": 4.219, "c": 6.915}, "sites": [["Mg", "2a", 0, 0, 0], ["Ta", "2b", 0, 0, 0.5], ["Ir", "4d", 0, 0.5, 0.25]], "relaxed_in": "r²SCAN", "starting_structure": "a calculated one from the Materials Project", "slab": {"atoms": 40, "thickness_A": 11.3, "surface_cell": {"a": 5.97, "b": 9.13, "gamma": 90.0}}}, "ground_state": {"method": "r²SCAN", "program": "dft", "energy_above_hull_meV_per_atom": 0, "magnetic_order": "none"}, "notes_on_the_results": {"notes": ["The remaining notes are on the crystal's structure and ground state.", "The crystal's relaxation began in space group Fm-3m with 4 atoms in the primitive cell, and didn't keep that symmetry."]}, "run_times": {"this_property": ["The learned potential PET-OMat, first guess at the structure, which DFT may not use (8 atoms): 9 s on 4 vCPUs (AMD EPYC).", "The learned potential PET-OMat, screening and relaxations of candidate slabs, 3 runs (at most 96 atoms): from 21 s (1 face) to 91 s (13 faces) on 16 vCPUs (AMD EPYC), summing to 2.4 min.", "r²SCAN relaxation in a fixed cell, 4 runs (cell with vacuum): from 49 s (24 atoms, 45 k-points, 6 steps) to 73 s (40 atoms, 28 k-points, 6 steps) on 16 vCPUs (Intel Xeon), summing to 4.2 min.", "r²SCAN single point, 5 runs: from 29 s (16 atoms, 10×10×10 k-mesh) to 97 s (40 atoms, 60 k-points, cell with vacuum) on 16 vCPUs (Intel Xeon), summing to 4.5 min.", "r²SCAN single point, 2 runs (8 atoms): 81 s (1,638 k-points) and 2.0 min (1,740 k-points) on 4 vCPUs (Intel Xeon).", "Together these used 3.2 vCPU-hours.", "These runs were for 4 cuts of its faces together."]}}